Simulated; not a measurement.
{"property": "core-level binding energies and their shifts (XPS)", "surface": "bare Ir(111)", "species": "InCl3 (indium trichloride), adsorbed whole. Its In is bonded to 1 Ir of the surface; 2 of its Cl are each bonded to 1 Ir of the surface.", "structure_from": "r²SCAN+rVV10 in our DFT code relaxed it, after a search with a learned potential. It's the lowest structure found in which the adsorbate stays whole, but the search also met a lower product of a reaction. In that functional it lies at -2.86 eV from the clean slab and the free adsorbate.", "series": ["Core levels after adsorption of the compounds MCl3 on bare Ir(111), changing the central atom M", "Core levels after adsorption of InCl3 on the close-packed faces of bare metals, changing the metal"], "slab": "The slab was cut from the bulk crystal, with 4 atomic layers. The lowest 2 are held at the bulk's places. Here its cell has 64 Ir, In and 3 Cl in all, on 1.02 nm², which makes 0.98 of the added species per nm².", "definition": "A binding energy is the energy that takes one electron out of that atom's core shell, with the other electrons relaxed and the nuclei held, as in the main line of an X-ray photoelectron spectrum (XPS). It counts from the Fermi level. For a shift from a gas, the clean face's work function is added. A shift is this line less the other, so that a positive one is a higher binding energy. Its initial-state part is the change in the depth of the shell's Kohn–Sham level without a hole, and its final-state part is the rest, which is negative where the hole is better screened. Satellites, multiplets and vibrations are left out.", "method": "Plane-wave PAW DFT in VASP 6.6.1, in r²SCAN, RPBE and PBEsol, all on that one structure, with a cutoff of 450 eV, real-space projectors, Gaussian smearing of 0.15 eV, a shifted 3×3 mesh, and the Coulomb kernel cut off across the vacuum. The PAW files are Ir, In_d and Cl_GW. Each energy is the difference of two self-consistent total energies, with and without the hole (ΔSCF). The hole is spherical and has no spin, and the rest of the core is frozen. The runs have no spin. The electron goes to the Fermi level. Our own classical correction, for a charge and its mirror image with the calculated dipole, takes out the repulsion of the hole's periodic images. Charges are Bader's, from critic2, and count the hole's own. They're only a rough guide to a shift, since a hole makes its atom's basin swell, and the border between two atoms of one element moves easily. So a species' gain of Bader electrons overstates what the hole draws from the slab, most of all where its atom is bonded to the surface. A bond here is a distance within about 0.4 Å of the sum of two covalent radii.", "scale": "The calculation gives only differences, so each functional is made to match one measured line of each element, which no shift depends on: In 3d5/2 at 443.9 eV from the Fermi level in indium (as given by the X-Ray Data Booklet); Cl 2p3/2 at 207.39 eV in HCl gas (as given by Beach, 1985); Ir 4f7/2 at 60.8 eV from the Fermi level in iridium (as given by the X-Ray Data Booklet).", "known_errors": "Our lab check was on faces of metals, clean and with atoms or small molecules. r²SCAN missed 19 measured shifts of the substrate's own top atoms by 0.07 eV on average, or 20% of their mean size (RPBE by 0.06 eV and PBEsol by 0.06 eV), and by 0.1 at most, and had the right sign in 15 of the 15 of 0.2 eV or more. It missed 34 binding energies by 0.20 eV on average, or 0.05% (RPBE by 0.26 eV and PBEsol by 0.27 eV), and by 0.7 at most. In a change of those from one species or surface to another it missed by 0.29 eV, or 23% of the changes' mean size. That met our own marks. It had no case like this one, with such a species on this sort of substrate, so these values' errors may be larger. The scale of In is set in a metallic crystal, and carries over to other materials less well. On such scales r²SCAN's binding energies of gases were off from measurements by -0.1 to +0.1 eV for Sn, -1.2 to -0.3 eV for Ti, -1.1 to -0.3 eV for Cr, +0.3 to +0.4 eV for Fe and +0.2 to +0.9 eV for Co (at most 0.3%), and no other element was tested. A distance between such a line and another element's has that error too, and shifts between like compounds should be surer. On the molecules by which we chose the PAW files, r²SCAN's shifts differed on average from those of all-electron PySCF, whose whole core relaxes, by 0.04 eV for In (2%; 3 molecules; 0.08 eV in the final-state part alone) and 0.09 eV for Cl (3%; 7 molecules; 0.03 eV in the final-state part alone). No all-electron calculation has tested the frozen core of Ir. In tests on Al, Cu or Ru, a line moved by 0.02 eV on average and 0.07 at most with the holes twice as far apart, at the same coverage (6 holes, in PBEsol); by 0.01 eV on average and 0.02 at most with a finer k-mesh (6 holes, in PBEsol); by 0.04 eV on average and 0.14 at most with a cutoff of 600 eV and exact projectors (6 holes, in r²SCAN). At the top of a tall species the holes' distance moved one by 0.11 eV. No thicker slab of a metal was tested. No shift of a surface species from a free molecule was checked against measurements, and such a one also has the error of the face's vacuum level. The lines are for this coverage, and include the field of the species in the other cells. In three PBEsol tests outside metals, a quarter of the coverage moved a line by 0.14 to 0.37 eV, or 14 to 27% of the species' change to the vacuum level. A line also depends on its structure: bonds 0.02 Å shorter moved one molecule's Hf 4f by 0.22 eV.", "substrate": {"about": "Its own lines are of a hole in a supercell of 64 atoms of the bulk crystal, at the slab's calculated lattice. The scales' crystals have lattices of their own, so even a pure metal's line can differ a little from the one that sets its scale.", "binding_energy_eV": {"Ir 4f7/2": {"r²SCAN": 60.81, "RPBE": 60.81, "PBEsol": 60.81}}, "clean_face's_work_function_eV": {"r²SCAN": 5.56, "RPBE": 5.35, "PBEsol": 5.64}, "work_function_with_the_species_in_r²SCAN_eV": 6.07}, "lines": [{"line": "In 3d5/2", "atom": "In1", "which_is": "In in InCl3, bonded to 3 Cl, and to Ir of the surface", "atoms_like_it_with_itself": 1, "bond_lengths_ang": {"Cl": [2.31, 2.61, 2.62], "surface Ir": [2.57]}, "height_over_the_clean_face's_outermost_heavy_atom_ang": 2.6, "binding_energy_eV": {"r²SCAN": 444.08, "RPBE": 444.04, "PBEsol": 444.01}, "shifts": [{"from": "free InCl3's In bonded to 3 Cl", "eV": {"r²SCAN": -3.65, "RPBE": -3.66, "PBEsol": -3.5}, "initial-state_part_in_r²SCAN_eV": -0.9, "final-state_part_in_r²SCAN_eV": -2.75}], "in_r²SCAN": {"bader_charge_without_and_with_the_hole_e": [1.28, 1.45], "species'_gain_of_bader_electrons_with_the_hole": 0.83, "correction_for_the_hole's_images_already_included_eV": -0.02}}, {"line": "Cl 2p3/2", "atom": "Cl2", "which_is": "Cl in InCl3, bonded to In, and to Ir of the surface", "atoms_like_it_with_itself": 2, "bond_lengths_ang": {"In": [2.61], "surface Ir": [2.42]}, "height_over_the_clean_face's_outermost_heavy_atom_ang": 2.5, "binding_energy_eV": {"r²SCAN": 197.8, "RPBE": 197.87, "PBEsol": 197.9}, "shifts": [{"from": "free InCl3's Cl bonded to In", "eV": {"r²SCAN": -2.57, "RPBE": -2.61, "PBEsol": -2.42}, "initial-state_part_in_r²SCAN_eV": 0.29, "final-state_part_in_r²SCAN_eV": -2.86}], "in_r²SCAN": {"bader_charge_without_and_with_the_hole_e": [-0.48, 0.01], "species'_gain_of_bader_electrons_with_the_hole": 0.63, "correction_for_the_hole's_images_already_included_eV": -0.02}}, {"line": "Cl 2p3/2", "atom": "Cl3", "which_is": "Cl in InCl3, bonded to In", "atoms_like_it_with_itself": 1, "bond_lengths_ang": {"In": [2.31]}, "height_over_the_clean_face's_outermost_heavy_atom_ang": 4.7, "doubt": "The hole draws much of an electron from the slab, although it lies over 4 Å above the surface. That state may be weak in a spectrum, whose main line would then lie higher.", "binding_energy_eV": {"r²SCAN": 197.77, "RPBE": 197.85, "PBEsol": 197.8}, "shifts": [{"from": "free InCl3's Cl bonded to In", "eV": {"r²SCAN": -2.59, "RPBE": -2.63, "PBEsol": -2.51}, "initial-state_part_in_r²SCAN_eV": -0.69, "final-state_part_in_r²SCAN_eV": -1.9}], "in_r²SCAN": {"bader_charge_without_and_with_the_hole_e": [-0.55, 0.06], "species'_gain_of_bader_electrons_with_the_hole": 0.72, "correction_for_the_hole's_images_already_included_eV": -0.21}}, {"line": "Ir 4f7/2", "atom": "Ir4", "which_is": "surface Ir bonded to 9 Ir, and to Cl of the species", "atoms_like_it_with_itself": 2, "bond_lengths_ang": {"Ir": "2.69 to 2.78", "species Cl": [2.41]}, "height_over_the_clean_face's_outermost_heavy_atom_ang": 0.1, "binding_energy_eV": {"r²SCAN": 60.6, "RPBE": 60.6, "PBEsol": 60.62}, "shifts": [{"from": "the substrate's own line", "eV": {"r²SCAN": -0.2, "RPBE": -0.2, "PBEsol": -0.19}, "initial-state_part_in_r²SCAN_eV": -0.25, "final-state_part_in_r²SCAN_eV": 0.05}], "in_r²SCAN": {"bader_charge_without_and_with_the_hole_e": [0.09, -0.07], "correction_for_the_hole's_images_already_included_eV": 0.0}}, {"line": "Ir 4f7/2", "atom": "Ir5", "which_is": "surface Ir bonded to 9 Ir, and to In of the species", "atoms_like_it_with_itself": 1, "bond_lengths_ang": {"Ir": "2.68 to 2.77", "species In": [2.57]}, "height_over_the_clean_face's_outermost_heavy_atom_ang": 0.0, "binding_energy_eV": {"r²SCAN": 60.44, "RPBE": 60.45, "PBEsol": 60.45}, "shifts": [{"from": "the substrate's own line", "eV": {"r²SCAN": -0.36, "RPBE": -0.36, "PBEsol": -0.36}, "initial-state_part_in_r²SCAN_eV": -0.49, "final-state_part_in_r²SCAN_eV": 0.13}], "in_r²SCAN": {"bader_charge_without_and_with_the_hole_e": [-0.28, -0.43], "correction_for_the_hole's_images_already_included_eV": 0.0}}], "agreement_of_the_functionals": {"shifts_whose_sign_they_agree_on": 5, "shifts_whose_sign_they_disagree_on": 0, "their_mean_span": "0.10 eV, or 5% of the shifts' mean size"}, "clean_face's_top_atoms'_binding_energies_in_r²SCAN_eV": ["Ir bonded to 9 Ir, 0.0 Å deep: 60.34", "Ir bonded to 12 Ir, 2.2 Å deep: 60.96"], "structure": {"about": "In Å, with z along the outward normal. The atoms with lines are numbered, and the rest of the species and the slab's nearest atoms follow.", "cell_ang": [[10.844, 0.0, 0.0], [-5.422, 9.391, 0.0], [0.0, 0.0, 22.0]], "atoms": ["In1 0.00 0.00 0.00", "Cl2 1.72 1.96 -0.10", "Cl3 0.00 -0.76 2.18", "Ir4 -1.38 1.96 -2.49", "Ir5 0.01 -0.44 -2.54", "Cl -1.73 1.96 -0.11", "Ir 1.40 1.96 -2.50", "Ir 1.36 0.38 -4.71", "Ir -1.34 0.38 -4.71", "Ir 0.01 2.70 -4.67", "Ir -2.69 2.72 -4.72", "Ir 0.01 -1.97 -4.74", "Ir -1.35 -2.76 -2.57", "Ir 1.36 -2.76 -2.57", "Ir -4.09 1.94 -2.58", "Ir -2.71 4.32 -2.57", "Ir 2.75 -0.43 -2.57", "Ir -2.73 -0.43 -2.57", "Ir 0.01 4.33 -2.57", "Ir -6.74 1.94 -2.58", "Ir -2.70 -5.08 -2.58"]}, "run_times": ["the ground state of a slab in VASP, in PBEsol and then RPBE and then r²SCAN (68 atoms): 1,563 s on 16 vCPUs (Intel Xeon).", "a core hole of a slab in VASP, in PBEsol and then RPBE and then r²SCAN, 5 runs (68 atoms): 2,110 to 2,967 s each on 16 vCPUs (AMD EPYC, Intel Xeon)."]}